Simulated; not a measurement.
{"formula": "WMoCr2", "space_group": "P4/mmm", "property": "magnetic moments under pressure", "method": {"name": "r²SCAN, from cells of slightly less and more volume with the shape and atoms relaxed, at 0 K", "program": "dft", "known_error": "In our tests of r²SCAN on three strongly magnetic metals, the net moment's fall with pressure was within 12% of the measured one in two of them, but three times too small in YFe₂, and in 29 crystals whose d ln m/d ln V was 1 or more, another meta-GGA found no magnetic order in half, and typically differed by a factor of two in the rest."}, "notes": ["The values leave out spin–orbit coupling.", "The remaining notes are on the crystal's structure and ground state.", "r²SCAN puts the magnetic metals Cr, Fe and Co too low in energy beside many of their compounds, so one that has been made can seem unstable, most of all where that element is among its competing phases."], "caution": "The crystal's structure or ground state is in some doubt; see the notes after the results.", "structure": {"cell": {"a": 4.257, "c": 3.008}, "sites": [["W", "1a", 0, 0, 0], ["Mo", "1c", 0.5, 0.5, 0], ["Cr", "2e", 0, 0.5, 0.5]], "relaxed_in": "r²SCAN", "starting_structure": "a calculated one from the Alexandria database"}, "values": {"log_moment_slope_with_log_volume": 14.3, "hydrostatic_bulk_modulus_GPa": 264}, "ground_state": {"method": "r²SCAN", "program": "dft", "energy_above_hull_meV_per_atom": 168, "magnetic_order": "ferrimagnetic", "kind_of_order_is_decided_in_this_method": false}, "notes_on_the_results": {"notes": ["With 2% less and more volume (steps of 0.02 in ln V), and the shape and atoms relaxed, in the same magnetic order, the pressure changes by +5.58 and −4.98 GPa, which is a bulk modulus of 264 GPa. Each 1% of volume changes a by 0.33% and c by 0.33%.", "The integral of the spin density's size, which is 0.38 μB per atom, changes by −26.52% when squeezed and by +30.74% when stretched, so d ln m/d ln V is 14.32. The net moment changes by −0.052 and +0.051 μB per formula unit.", "The remaining notes are on the crystal's structure and ground state.", "DFT often gives a metal weak moments that the real one lacks, so this one's may not be real."]}, "run_times": {"this_property": ["r²SCAN relaxation in a fixed cell, 6 runs (4 atoms, 3,630 k-points, spin-polarised, 1 step): 10 to 21 s each on 16 vCPUs (Intel Xeon), summing to 89 s."]}}